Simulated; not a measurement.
{"formula": "Ca5GaCl5", "space_group": "C2/m", "property": "relaxed structure and formation energy", "method": {"name": "r²SCAN+rVV10", "program": "dft"}, "notes": ["A learned potential took the relaxation's first steps, and DFT finished it. No distortion of lower symmetry was looked for, except any that an order of spins or orbitals brings, so the crystal may be unstable against one.", "The hull is built from a list of measured and predicted phases of these elements, in the same method. Most of those were relaxed by a learned potential and then loosely by DFT, which in a few left the potential's cell as it was.", "A label such as Ca1 counts that element's sites, in the structure's order.", "The formation energy is relative to fcc Ca, α-Ga and Cl₂ molecules.", "Our list of phases has no other structure of this formula, so none was compared."], "caution": "Some of these results are doubtful; see the notes after them.", "values": {"formation_energy_eV_per_atom": -1.977, "energy_above_hull_meV_per_atom": 54, "cohesive_energy_eV_per_atom": 3.86, "band_gap_eV": 0.63, "gap_is_direct": false, "least_direct_gap_eV": 0.7, "density_g_per_cm3": 2.44, "volume_Å3_per_atom": 27.72, "magnetic_order": "none", "dimensions_of_bonding": 3, "is_polar": false, "nearest_neighbours_Å": {"Ca–Ga": 2.8, "Ca–Cl": 2.86}, "neighbours": {"Ca1": "2 Ga at 2.84 Å (180° apart) and 4 Cl (2 at 3.18 and 2 at 3.34 Å)", "Ca2 and Ca3": "1 Ga at 2.80 Å and 5 Cl at 2.86 to 2.97 Å", "Ga": "6 Ca (4 at 2.80 and 2 at 2.84 Å) [octahedron]", "Cl1": "4 Ca (2 at 2.89 and 2 at 2.90 Å)", "Cl2": "5 Ca at 2.87 to 3.18 Å", "Cl3": "5 Ca (4 at 2.86 to 2.91 and 1 at 3.34 Å)"}, "shortest_distances_of_other_pairs_Å": {"Ca–Ca": 3.9}, "lowest_mixture_of_other_formulas": [{"formula": "CaCl2", "space_group": "Pbca", "share_of_atoms": 0.682, "formation_energy_eV_per_atom": -2.808, "structure_is_by_analogy": true}, {"formula": "Ca28Ga11", "space_group": "Imm2", "share_of_atoms": 0.312, "formation_energy_eV_per_atom": -0.363, "structure_is_from": "the Materials Project"}, {"formula": "Ca8Ga7", "space_group": "P2_13", "share_of_atoms": 0.006, "formation_energy_eV_per_atom": -0.517, "structure_is_by_analogy": true}], "energy_above_that_mixture_meV_per_atom": 54}, "structure": {"cell": {"a": 13.588, "b": 5.68, "c": 8.299, "beta": 107.79}, "sites": [["Ca", "2a", 0, 0, 0], ["Ca", "4i", 0.3489, 0, 0.6826], ["Ca", "4i", 0.3496, 0, 0.1675], ["Ga", "2b", 0, 0.5, 0], ["Cl", "2d", 0, 0.5, 0.5], ["Cl", "4i", 0.1833, 0, 0.8371], ["Cl", "4i", 0.2012, 0, 0.3526]], "relaxed_in": "r²SCAN+rVV10", "before_relaxation": {"source": "a guess, made by putting other elements into a known structure and scaling its cell", "space_group": "C2/m", "cell": {"a": 13.764, "b": 5.705, "c": 8.367, "beta": 108.17}, "sites": [["Ca", "2a", 0, 0, 0], ["Ca", "4i", 0.3512, 0, 0.6893], ["Ca", "4i", 0.3542, 0, 0.1637], ["Ga", "2b", 0, 0.5, 0], ["Cl", "2d", 0, 0.5, 0.5], ["Cl", "4i", 0.1834, 0, 0.8435], ["Cl", "4i", 0.2013, 0, 0.3465]]}}, "notes_on_the_results": {"notes": ["With a gap as narrow as this crystal's, r²SCAN+rVV10 can put the wrong valley lowest, as it does in Ge.", "Through its 4 Cl, Ca1 shares edges with 2 Ca, and corners with 12 Ca (Ca–Cl–Ca 79 to 179°). Through its 5 Cl, Ca2 shares edges with 5 Ca, and corners with 9 Ca (Ca–Cl–Ca 79 to 180°). Through its 5 Cl, Ca3 shares edges with 6 Ca, and corners with 7 Ca (Ca–Cl–Ca 82 to 180°). That count leaves out Ga.", "The CaCl₂ in the mixture lies 10 meV per atom below a measured form, which is in space group Pnnm (COD 1011280).", "No moments survive from a start with parallel spins.", "The band gap is indirect, from a point near k = (0.84, 0, −0.35) to the zone-boundary point k = (1, 0, 0). The least direct gap lies at the zone-boundary point k = (1, 0, 0). Here k is in the reciprocal axes of the conventional cell.", "At its size, the gap in r²SCAN+rVV10 is typically 20 to 40% too narrow, by our tests, and can be under half the real one."], "on_the_method": {"known_error": "On compounds with a large volume per atom in our tests, it missed measured formation enthalpies by 0.06 eV per atom and volumes by 1.7% on average. Its competing phases and elements may have used any of our builds. Put on one zero, their energies agreed within 0.13 meV per atom in nine of ten, but about one magnetic run in fifty ended in another state."}}, "run_times": {"relaxation_and_ground_state": ["The learned potential PET-MAD, first guess at the structure, which DFT may not use (11 atoms): 14 s on 4 vCPUs (Intel Xeon).", "r²SCAN+rVV10 single point (11 atoms, 36 k-points, spin-polarised): 13 s on 4 vCPUs (Intel Xeon).", "r²SCAN+rVV10 single point (11 atoms, 135 k-points): 7 s on 16 vCPUs (Intel Xeon).", "r²SCAN+rVV10 relaxation (11 atoms, 72 k-points, 5 steps): 42 s on 16 vCPUs (Intel Xeon).", "r²SCAN+rVV10 single point with band energies, 3 runs (11 atoms, 72 k-points): from 6 s (bands at 20 k-points) to 10 s (bands at 139 k-points) on 16 vCPUs (Intel Xeon), summing to 25 s.", "Together these used 22 vCPU-minutes."]}}